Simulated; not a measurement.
{"formula": "CuGaS2", "space_group": "I-42d", "property": "point defect", "of": {"defect": "S vacancy"}, "method": {"name": "HSE06 supercell at one k-point, with the atoms held where r²SCAN left them after a search in PBEsol, and corrected for its size", "program": "VASP 6.6.1, with our DFT code for the band gap and the permittivities, and pydefect 0.10.1 for the correction", "known_error": "Seven anion vacancies' levels were 0.5 eV from measured ones on average."}, "notes": ["Charges from +2 to −2 were calculated, in a supercell of 48 atoms whose images lie 9.9 Å apart. There, at one mean-value k-point, away from Γ, VASP relaxed twelve defect structures with PBEsol, and then, with r²SCAN, the best at each charge that the defect held. A relaxation stops, often at its first step in the second functional, once it is predicted to gain under 4 meV more in the first or 8 meV in the second, and that gain is counted. One that runs out of steps may have up to 50 meV left. The size correction (after Kumagai and Oba) uses a static permittivity of 9.5 to 10.2 by axis.", "The remaining notes are on the crystal's structure and ground state.", "r²SCAN puts Cu's and Ag's filled d levels too high, so such a compound's gap is typically 0.6 to 1.1 eV too narrow, and can close."], "caution": "Some of these results are doubtful; see the notes after them.", "values": {"host_band_gap_eV": 2.15, "stable_charges": [0, -1, -2], "transition_levels": [{"charges": "0/-1", "above_valence_band_eV": 1.78, "below_conduction_band_eV": 0.37}, {"charges": "-1/-2", "above_valence_band_eV": 1.91, "below_conduction_band_eV": 0.24}]}, "structure": {"cell": {"a": 5.319, "c": 10.511}, "sites": [["Cu", "4a", 0, 0, 0], ["Ga", "4b", 0, 0, 0.5], ["S", "8d", 0.25, 0.25, 0.125]], "relaxed_in": "r²SCAN", "starting_structure": "a measured one from the Crystallography Open Database"}, "ground_state": {"method": "r²SCAN", "program": "our DFT code", "energy_above_hull_meV_per_atom": 0, "magnetic_order": "none"}, "notes_on_the_results": {"notes": ["VASP then ran HSE06 on three of the defect's structures and on the perfect cell, with the atoms held. Those are the states that were stable in r²SCAN or might become so, and the hybrid hasn't tested any other charge. The valence-band top is the perfect cell's highest level, moved by r²SCAN's step from its k-point to the true top, and the gap of 2.1 eV is HSE06's by our DFT code.", "As the Fermi level rises through the gap, the defect's charge goes from 0 to −1, then −2. (0/−1) lies 1.78 eV above the valence-band top and 0.37 eV below the conduction-band bottom. (−1/−2) lies 1.91 eV above the valence-band top and 0.24 eV below the conduction-band bottom. No positive state was found to be stable in the gap.", "Counting from the valence-band top, the study from r²SCAN's energies, in the same gap, has (0/−1) at 1.68 eV; (−1/−2) at 1.94 eV.", "At a charge of 0, its 2 nearest Cu (at first 2.29 Å away) move about 0.5 Å outwards, and its 2 nearest Ga (at first 2.29 Å away) move about 0.4 Å inwards. At a charge of −1, with one unpaired electron and 57% of the atoms' spin on two Ga and two Cu, its 2 nearest Cu (at first 2.29 Å away) move about 0.75 Å inwards, and its 2 nearest Ga (at first 2.29 Å away) move about 0.4 Å inwards. At a charge of −2, its 2 nearest Cu (at first 2.29 Å away) move by 0.6 to 0.9 Å inwards, and its 2 nearest Ga (at first 2.29 Å away) move about 0.4 Å inwards.", "That near the conduction-band bottom, and at so high a charge, (−1/−2) may not lie in the gap at all, given the error of the correction for the cell's size.", "The charge −1 is stable by only 0.06 eV, which is within this method's error, so it may not be stable at all."]}, "run_times": {"this_property": ["Our DFT code, r²SCAN single point (8 atoms, 75 k-points): 6 s on 4 vCPUs (AMD EPYC).", "Our DFT code, HSE06 single point (8 atoms, 5×5×5 k-mesh): 29 s on 16 vCPUs (AMD EPYC).", "Our DFT code, r²SCAN single point with band energies (8 atoms, 147 k-points, bands at 4 k-points): 5 s on 4 vCPUs (AMD EPYC).", "Our DFT code, r²SCAN DFPT Γ-point phonons, permittivity and Born charges with their ground state (8 atoms, 147 k-points, 147-point k-mesh for the density and further k-points of its own for the field's response): 31 s on 16 vCPUs (AMD EPYC).", "pydefect, finite-size charge corrections, 13 runs: 2 to 3 s each on 4 vCPUs (AMD EPYC), summing to 27 s.", "Its runs, timed or not, include those on the perfect crystal, and the semilocal search for the defect's structures."]}}